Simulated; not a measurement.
{"formula": "CsScF4", "space_group": "Pmmn", "property": "band gap", "method": {"name": "HSE06, without phonons or spin–orbit coupling, but for the values that name the coupling", "program": "dft"}, "structure": {"origin_choice": 2, "cell": {"a": 7.953, "b": 7.978, "c": 6.738}, "sites": [["Cs", "2a", 0.25, 0.25, 0.4617], ["Cs", "2b", 0.25, 0.75, 0.4871], ["Sc", "4c", 0, 0, 0], ["F", "4e", 0.25, 0.5483, 0.0436], ["F", "4f", 0.0454, 0.25, 0.0374], ["F", "8g", 0.0316, 0.0188, 0.711]], "relaxed_in": "r²SCAN", "starting_structure": "a guess, made by putting other elements into another crystal's structure, and relaxing or resizing it with learned potentials"}, "values": {"band_gap_eV": 8.59, "gap_type": "direct", "valence_top_at": "Γ", "conduction_bottom_at": "Γ", "least_direct_gap_eV": 8.59, "band_gap_with_spin_orbit_eV": 8.58}, "ground_state": {"method": "r²SCAN", "program": "dft", "energy_above_hull_meV_per_atom": 0, "band_gap_eV": 6.79, "magnetic_order": "none"}, "notes_on_the_results": {"notes": ["The gap with spin–orbit coupling is HSE06's, less the 0.01 eV that the coupling takes from the gap in r²SCAN on this structure."], "on_the_method": {"known_error": "In our tests on 19 halides to which it gave over 6 eV, HSE06 was 2 eV narrower than the measured gap on average."}}, "run_times": {"this_property": ["HSE06 single point with band energies (24 atoms, 3×3×3 k-mesh, bands at 7 k-points): 33 s on 16 vCPUs (Intel Xeon).", "r²SCAN+SOC single point with band energies (24 atoms, 24 k-points, with a search for the band edges over many further k-points): 22 s on 16 vCPUs (Intel Xeon).", "Together these used 15 vCPU-minutes.", "Of these, the runs added for a study of the band edges with spin–orbit coupling (methods run: r²SCAN+SOC) used 5.9 vCPU-minutes.", "A calculation may also rest on runs that weren't added for it."]}}